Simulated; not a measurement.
{"formula": "Ca3AlTi2Si3O14F", "space_group": "P-1", "property": "relaxed structure and formation energy", "method": {"name": "r²SCAN", "program": "dft", "known_error": "On oxides and halides in our tests, it missed measured formation enthalpies by 0.07 eV per atom and volumes by 1% on average. Its competing phases and elements may have used any of our builds. Put on one zero, their energies agreed within 0.13 meV per atom in nine of ten, but about one magnetic run in fifty ended in another state."}, "notes": ["A learned potential took the relaxation's first steps, and DFT finished it. No distortion of lower symmetry was looked for, except any that an order of spins or orbitals brings, so the crystal may be unstable against one.", "The hull is built from a list of measured and predicted phases of these elements, in the same method. Most of those were relaxed by a learned potential and then loosely by DFT, which in a few left the potential's cell as it was.", "In our tests the cohesive energies of 22 transition metals missed by 0.4 eV per atom on average, and a compound carries its elements' errors in proportion.", "A label such as Ca1 counts that element's sites, in the structure's order.", "Our list of phases has no other structure of this formula, so none was compared.", "The relaxed crystal is itself among the listed phases, one from the Materials Project.", "In a wide-gap oxide of Ti, V, Nb, Ta, Mo or W, the gap in r²SCAN is typically 0 to 15% below the measured edge of absorption, by our tests."], "caution": "Some of these results are doubtful; see the notes after them.", "values": {"formation_energy_eV_per_atom": -3.358, "energy_above_hull_meV_per_atom": 4, "cohesive_energy_eV_per_atom": 6.44, "band_gap_eV": 3.58, "density_g_per_cm3": 3.5, "volume_Å3_per_atom": 11.26, "magnetic_order": "none", "dimensions_of_bonding": 3, "is_polar": false, "nearest_neighbours_Å": {"Si–O": 1.63, "Al–F": 1.84, "Ti–O": 1.85, "Ca–O": 2.25, "Ca–F": 2.29}, "neighbours": {"Ca1 and Ca2": "9 O (7 at 2.25 to 2.60 and 2 at 3.18 to 3.27 Å) and 1 Si at 3.04 to 3.06 Å [2 more O at 3.53 to 3.60 Å]", "Ca3": "1 F at 2.29 Å, 8 O (6 at 2.35 to 2.61 and 2 at 3.22 to 3.29 Å) and 1 Si at 2.98 Å [2 more O at 3.45 to 3.54 Å]", "Al1 and Al2": "2 F at 1.84 to 1.85 Å and 4 O at 1.87 to 1.92 Å [AlF₂O₄ octahedron]", "Ti1 and Ti2": "6 O at 1.85 to 2.03 Å [TiO₆ octahedron]", "Si1, Si2 and Si3": "4 O at 1.63 to 1.65 Å [SiO₄ tetrahedron, angles 102 to 113°]", "O1, O4, O9 and O13": "1 Si at 1.63 to 1.64 Å, 1 Ti at 2.01 to 2.03 Å (Si–O–Ti 127°) and 2 Ca at 2.39 to 2.60 Å", "O2, O5, O11 and O14": "1 Si at 1.63 to 1.64 Å, 1 Ti at 1.97 to 2.00 Å (Si–O–Ti 141 to 144°) and 2 Ca (1 at 2.35 to 2.42 and 1 at 3.18 to 3.23 Å)", "O3": "1 Si at 1.63 Å, 1 Al at 1.87 Å (Si–O–Al 143°) and 2 Ca at 2.36 and 3.27 Å", "O6 and O10": "1 Si at 1.64 to 1.65 Å, 1 Al at 1.91 to 1.92 Å (Si–O–Al 128 to 129°) and 2 Ca at 2.38 to 2.61 Å", "O7 and O12": "2 Ti at 1.85 to 1.86 Å (141 to 142° apart) and 1 Ca at 2.25 Å", "O8": "1 Si at 1.64 Å, 1 Al at 1.88 Å (Si–O–Al 146°) and 1 Ca at 2.39 Å", "F": "2 Al at 1.84 and 1.85 Å (143° apart) and 1 Ca at 2.29 Å"}, "shortest_distances_of_other_pairs_Å": {"Al–Si": 3.2, "Ti–Si": 3.27, "Ca–Al": 3.3, "Ca–Ti": 3.34, "Ti–Ti": 3.5, "Al–Al": 3.5, "Si–Si": 3.74, "Ca–Ca": 3.89}, "lowest_mixture_of_other_formulas": [{"formula": "Ca2AlTiSi2O9F", "space_group": "P1", "share_of_atoms": 0.667, "formation_energy_eV_per_atom": -3.381, "structure_is_from": "the Materials Project"}, {"formula": "CaTiSiO5", "space_group": "P2_1/c", "share_of_atoms": 0.333, "formation_energy_eV_per_atom": -3.323, "structure_is_from": "the Materials Project"}], "energy_above_that_mixture_meV_per_atom": 4}, "structure": {"cell": {"a": 5.408, "b": 7.008, "c": 14.816, "alpha": 83.62, "beta": 87.16, "gamma": 75.75}, "sites": [["Ca", "2i", 0.1076, 0.4753, 0.7801], ["Ca", "2i", 0.226, 0.1923, 0.5578], ["Ca", "2i", 0.4466, 0.1376, 0.1091], ["Al", "1a", 0, 0, 0], ["Al", "1c", 0, 0.5, 0], ["Ti", "2i", 0.3336, 0.1652, 0.3322], ["Ti", "2i", 0.3337, 0.665, 0.3307], ["Si", "2i", 0.0885, 0.9796, 0.7778], ["Si", "2i", 0.2414, 0.6904, 0.5606], ["Si", "2i", 0.4216, 0.6439, 0.1008], ["O", "2i", 0.0186, 0.181, 0.7073], ["O", "2i", 0.0377, 0.1686, 0.4159], ["O", "2i", 0.1192, 0.0338, 0.8801], ["O", "2i", 0.1214, 0.1525, 0.2248], ["O", "2i", 0.2096, 0.6303, 0.4594], ["O", "2i", 0.2105, 0.5112, 0.0984], ["O", "2i", 0.2371, 0.438, 0.3086], ["O", "2i", 0.2903, 0.483, 0.9228], ["O", "2i", 0.3146, 0.4893, 0.631], ["O", "2i", 0.3367, 0.853, 0.0347], ["O", "2i", 0.3681, 0.84, 0.7532], ["O", "2i", 0.4297, 0.8912, 0.3542], ["O", "2i", 0.452, 0.8223, 0.5624], ["O", "2i", 0.453, 0.6993, 0.2037], ["F", "2i", 0.0863, 0.2276, 0.0239]], "relaxed_in": "r²SCAN", "before_relaxation": {"source": "a calculated one from the Materials Project", "space_group": "P-1", "cell": {"a": 5.464, "b": 7.105, "c": 14.959, "alpha": 83.74, "beta": 87.22, "gamma": 75.57}, "sites": [["Ca", "2i", 0.1067, 0.4735, 0.7798], ["Ca", "2i", 0.2271, 0.1922, 0.558], ["Ca", "2i", 0.4473, 0.1381, 0.1096], ["Al", "1a", 0, 0, 0], ["Al", "1c", 0, 0.5, 0], ["Ti", "2i", 0.3328, 0.1668, 0.3323], ["Ti", "2i", 0.3341, 0.6661, 0.3307], ["Si", "2i", 0.0882, 0.9788, 0.7776], ["Si", "2i", 0.2416, 0.6897, 0.5606], ["Si", "2i", 0.4217, 0.644, 0.1007], ["O", "2i", 0.0185, 0.1803, 0.7076], ["O", "2i", 0.0385, 0.171, 0.4159], ["O", "2i", 0.1197, 0.0313, 0.8802], ["O", "2i", 0.1207, 0.1532, 0.2252], ["O", "2i", 0.2092, 0.6315, 0.459], ["O", "2i", 0.2111, 0.5115, 0.0982], ["O", "2i", 0.238, 0.4382, 0.3089], ["O", "2i", 0.2891, 0.4819, 0.9225], ["O", "2i", 0.3149, 0.4888, 0.6307], ["O", "2i", 0.3363, 0.8524, 0.0346], ["O", "2i", 0.3692, 0.8414, 0.7529], ["O", "2i", 0.4274, 0.892, 0.3543], ["O", "2i", 0.451, 0.8216, 0.5626], ["O", "2i", 0.4527, 0.698, 0.2039], ["F", "2i", 0.0878, 0.2274, 0.0239]]}}, "notes_on_the_results": {"notes": ["Through its 9 O, Ca1 shares edges with 4 Ca, 1 Al, 3 Ti and 3 Si, and corners with 1 Al, 1 Ti and 2 Si. Through its 9 O, Ca2 shares edges with 4 Ca, 4 Ti and 3 Si, and corners with 2 Ti and 2 Si. Through its 8 O and 1 F, Ca3 shares edges with 4 Ca, 3 Al, 1 Ti and 3 Si, and corners with 1 Al, 1 Ti and 2 Si. Through its 4 O and 2 F, each Al shares edges with 4 Ca, and corners with 2 Ca, 2 Al (Al–F–Al 143°) and 4 Si. Through its 6 O, each Ti shares edges with 4 Ca, and corners with 2 Ca, 2 Ti (Ti–O–Ti 141 to 142°) and 4 Si. Through its 4 O, Si1 shares edges with 3 Ca, and corners with 2 Ca, 1 Al and 3 Ti. Through its 4 O, Si2 shares edges with 3 Ca, and corners with 2 Ca and 4 Ti. Through its 4 O, Si3 shares edges with 3 Ca, and corners with 2 Ca, 3 Al and 1 Ti.", "The formation energy is relative to fcc Ca, fcc Al, ω-Ti (lower in r²SCAN than its usual form), diamond Si, O₂ molecules and F₂ molecules.", "No moments survive from a start with parallel spins.", "Whether the band gap is direct is left open, since the calculated cell is nearly 3 copies of a smaller one, whose bands it folds together."]}, "run_times": {"relaxation_and_ground_state": ["The learned potential PET-MAD, first guess at the structure, which DFT may not use (48 atoms): 25 s on 4 vCPUs (AMD EPYC).", "r²SCAN single point, 2 runs (48 atoms): 24 s (24 k-points, spin-polarised) and 28 s (80 k-points) on 16 vCPUs (AMD EPYC).", "r²SCAN relaxation (48 atoms, 24 k-points, 5 steps): 21 s on 16 vCPUs (AMD EPYC).", "r²SCAN single point with band energies, 3 runs (48 atoms, 24 k-points): from 20 s (bands at 30 k-points) to 32 s (bands at 75 k-points) on 16 vCPUs (AMD EPYC), summing to 76 s.", "Together these used 41 vCPU-minutes."]}}